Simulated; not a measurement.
{"formula": "NaCu3F7", "space_group": "C2/c", "property": "magnetic ground state among collinear orders", "method": {"name": "r²SCAN+U (U = 3 eV on Cu)", "program": "dft", "known_error": "It can choose the wrong order, or give one to a crystal that really has none, and on three antiferromagnets of divalent Cu in our tests, r²SCAN with a U made the strongest coupling 1.3 to 1.9 times the measured one. Its competing phases and elements may have used one too. Put on one zero, their energies agreed within 0.13 meV per atom in nine of ten, but about one magnetic run in fifty ended in another state."}, "notes": ["The moments are spins alone, and a site's is that within a sphere whose radius is about 0.4 of its atom's shortest bond.", "A label such as Cu1 counts that element's sites, in the structure's order.", "In our tests on five chlorides and bromides, the gap in r²SCAN with a U was up to 1.5 eV too narrow. We have tested no fluoride, whose gap may be several eV too narrow."], "caution": "Some of these results are doubtful; see the notes after them.", "structure": {"cell": {"a": 12.084, "b": 7.282, "c": 6.899, "beta": 120.87}, "sites": [["Na", "4a", 0, 0, 0], ["Cu", "4b", 0, 0.5, 0], ["Cu", "4c", 0.25, 0.25, 0], ["Cu", "4d", 0.25, 0.25, 0.5], ["F", "4e", 0, 0.3907, 0.25], ["F", "8f", 0.0952, 0.292, 0.0003], ["F", "8f", 0.156, 0.0332, 0.3956], ["F", "8f", 0.1699, 0.2997, 0.6788]], "relaxed_in": "r²SCAN+U (U = 3 eV on Cu)", "starting_structure": "a measured one from the Crystallography Open Database"}, "values": {"magnetic_order": "antiferromagnetic", "kind_of_order_is_decided_in_this_method": true, "net_moment_μB_per_formula_unit": 0.0, "site_moments_μB": {"Cu1": [0.79, -0.79], "Cu2": [0.8, -0.8], "Cu3": [0.78, -0.78], "F3": [0.05, -0.05]}, "list_of_orders": [{"order": "the ground state's order (spins opposed in all of the Cu1–Cu1 pairs at 3.45 Å, all of the Cu2–Cu3 pairs at 3.45 Å, all of the Cu1–Cu2 pairs at 3.53 Å and all of the Cu1–Cu3 pairs at 3.53 Å)", "energy_meV_per_magnetic_atom": -18.2}, {"order": "spins opposed in all of the Cu1–Cu1 pairs at 3.45 Å, half of the Cu2–Cu3 pairs at 3.45 Å, all of the Cu1–Cu2 pairs at 3.53 Å and half of the Cu1–Cu3 pairs at 3.53 Å", "energy_meV_per_magnetic_atom": -15.9}, {"order": "spins opposed in none of the Cu1–Cu1 pairs at 3.45 Å, all of the Cu2–Cu3 pairs at 3.45 Å, all of the Cu1–Cu2 pairs at 3.53 Å and none of the Cu1–Cu3 pairs at 3.53 Å", "energy_meV_per_magnetic_atom": -14.5}, {"order": "parallel spins", "energy_meV_per_magnetic_atom": 0}]}, "ground_state": {"method": "r²SCAN+U", "program": "dft", "energy_above_hull_meV_per_atom": 4}, "notes_on_the_results": {"notes": ["By their coarse meshes of k-points, the list's energies can be several meV off.", "Spins are opposed in all of the Cu1–Cu1 pairs at 3.45 Å and in all of the Cu2–Cu3 pairs at 3.45 Å.", "This is the lowest state found from 38 collinear starts. The list's distances and energies, per Cu, are from rougher runs with fewer k-points, on the structure relaxed from parallel spins. With the full k-points, and relaxed only where that promised a gain, this state lies 18.3 meV per Cu below parallel spins. Relaxing this order promised next to no gain, so its structure is the one to which the parallel start relaxed. The list leaves out further states, from −14.0 up.", "The electrons with a U may settle in several states, and this is the lowest that a search found in this cell."]}}